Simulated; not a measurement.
{"material": "amorphous SiO₂/largely crystalline HfO₂ with an oxide layer of 50% Ga and 50% Yb", "family": "dipole layers between amorphous silica and largely crystalline hafnia", "design": {"dopant": "Ga", "codopant": "Yb", "share": 50}, "added_cations_1e14_per_cm2": {"Ga": 3.63, "Yb": 3.63}, "method": "Learned potentials made this structure. NEP89 quenched the two films, and PET-MAD relaxed them, and then, with every mass set to 25 u, melted the middle of the stack at 5000 K, held it at 3200 K for 4.5 ps, cooled it to 1400 K in 9 ps and then to 100 K, and relaxed it. r²SCAN in VASP at 420 eV (PAW, Γ point, dipole correction) then relaxed it for up to 12 steps, towards 0.12 eV/Å. Atoms tagged 0 stayed where the potentials put them, and those tagged 2 moved as one body. A threshold shift is the vacuum step of a blank, which is the same stack with a layer of HfO₂, less this stack's. The learned potential is poor for open 4f shells, so it melted Lu in place of Yb, and only the DFT relaxation tells the two apart. There Yb is trivalent, with its 4f electrons held in the core, so their levels are left out of the gap. Our DFT code has no PAW file of Eu, Gd or Yb with 4f in the core, so VASP calculated these cells. The undoped ones are our DFT code's.", "check_against_measurements": "This method missed its check: for six elements, differences between mean shifts were 0.32 V off, where 0.25 was allowed and predicting no change gives 0.44. That supports a large change's direction, and not its size. The other quantities are unchecked. No measured shift was compared for Ga. No measured shift was compared for Yb.", "limits": "There is no silicon channel, gate metal or fixed charge, and the layer was put at the interface by hand. The potentials have no explicit long-range electrostatics. PET-MAD's energies favour large dipoles more than r²SCAN's do, so it probably exaggerates differences between layers. The slab's free faces can set its gap. The melt's height is fixed by an assumed volume for each oxide, which the added thickness mostly repeats.", "note": "This is one small glass. Its step scatters from glass to glass by 0.6 to 1.2 V, depending on the layer, so only the mean of many is a prediction. A state's shares are of its weight inside VASP's PAW spheres, and another division would give other shares.", "zero_of_the_shifts": "The blank only adds HfO₂ to HfO₂, which should shift nothing, yet its vacuum step lies 0.26 ± 0.05 V from that of the stack with no layer, for an unknown cause. So the zero of these shifts is unsure by about that much, and those from the blank were mostly more negative than the measured ones.", "threshold_shift_of_all_cells_V": {"mean": 0.029, "standard_error": 0.077, "cells": 128, "mean_from_the_stack_with_no_layer": 0.294}, "r2SCAN": {"vacuum_step_hafnia_less_silica_eV": -1.811, "slab_gap_eV": 4.274, "highest_filled_state_shares": {"O": 0.91, "Si": 0.0, "Hf": 0.0, "Ga": 0.0, "Yb": 0.08}, "lowest_empty_state_shares": {"O": 0.32, "Si": 0.01, "Hf": 0.37, "Ga": 0.25, "Yb": 0.04}, "threshold_shift_V": 0.64, "largest_force_left_eV_per_angstrom": 0.237, "dopants": {"Ga": {"effective_coordination_number": 4.45, "oxygen_bond_angstrom": 1.911, "share_of_its_oxygens_on_Si": 0.33, "share_of_its_oxygens_on_Hf": 0.6}, "Yb": {"effective_coordination_number": 5.97, "oxygen_bond_angstrom": 2.245, "share_of_its_oxygens_on_Si": 0.38, "share_of_its_oxygens_on_Hf": 0.75}}, "Si_O_Si_bridges": 42, "oxygens_on_one_Si": 12, "O_O_bonds": 0}, "structure_from_the_learned_potentials": {"cell_angstrom": [10.5, 10.5, 29.0], "elements": "O O O O O Si Si O O O O O O O Si O O Si O O O Si Si Si Si O O Si O O O Si O Si O O O O O O O Si O O O Si O Si O O Si Si O O Si O Si O O Si Si O O O Si O Si O O Si O Si Hf Hf Hf Hf Hf O O O O Hf O O Hf O Hf Hf Hf O O O O Hf O Hf O O O O O O O O O O O O O O O Hf Hf O Hf O Hf O O O Hf O Hf O O O O Hf O Hf O Hf Hf Hf O O O O O O O O O Hf O O Ga O O O Yb Yb Ga Ga Yb O O O Yb O O O Ga O", "tags": "11101111001111100001111010001011000001101101100001000001001011000110000121212121212221212211122211122221221121121221221211112211111121221221221111111111111111111111", "positions_angstrom": [[3.51, 8.739, 12.676], [2.392, 7.547, 10.648], [2.303, 4.54, 10.186], [6.349, 4.383, 5.955], [6.873, 9.049, 9.332], [3.283, 7.293, 12.0], [1.59, 6.618, 14.47], [6.844, 5.478, 12.209], [3.03, 7.819, 6.308], [0.044, 4.913, 8.686], [1.248, 2.367, 11.113], [1.24, 4.308, 17.44], [10.404, 0.432, 9.986], [4.698, 6.664, 11.568], [2.974, 10.187, 12.217], [4.617, 9.996, 6.476], [5.6, 1.878, 5.962], [1.66, 4.864, 8.742], [2.139, 3.711, 7.71], [2.504, 6.436, 13.147], [7.109, 7.943, 11.661], [8.369, 0.625, 12.584], [2.474, 8.833, 9.632], [7.954, 4.515, 6.22], [6.286, 6.581, 11.183], [3.749, 8.804, 8.657], [10.024, 2.492, 7.641], [2.183, 3.877, 6.089], [6.006, 2.665, 10.515], [4.959, 3.397, 8.035], [5.245, 7.554, 14.562], [1.409, 3.957, 15.85], [3.728, 3.622, 5.659], [8.817, 10.15, 6.356], [9.662, 0.844, 5.624], [1.021, 2.878, 5.494], [1.15, 9.013, 8.654], [7.2, 1.401, 13.442], [6.472, 6.477, 9.576], [2.187, 6.271, 8.147], [0.737, 2.557, 15.329], [2.676, 3.101, 10.887], [5.723, 0.973, 8.434], [9.297, 8.65, 10.184], [2.604, 10.104, 10.64], [6.803, 7.678, 8.507], [1.872, 5.429, 5.68], [10.202, 9.527, 9.138], [5.679, 7.827, 7.338], [9.111, 9.837, 13.181], [5.149, 3.364, 6.407], [10.038, 2.383, 6.014], [9.385, 9.998, 7.857], [8.171, 4.303, 7.835], [5.798, 0.552, 6.852], [3.587, 2.204, 9.87], [9.48, 3.697, 8.583], [8.848, 3.365, 5.474], [9.501, 1.7, 12.185], [4.233, 8.568, 7.143], [7.774, 9.067, 10.676], [9.371, 2.977, 10.012], [7.244, 10.468, 6.473], [8.555, 5.945, 5.703], [9.135, 7.288, 6.422], [4.05, 0.794, 12.656], [5.116, 2.297, 9.237], [8.223, 7.359, 7.781], [0.26, 7.228, 6.6], [1.817, 6.752, 6.636], [8.934, 8.699, 5.621], [10.267, 1.838, 10.765], [1.184, 1.318, 23.09], [5.461, 4.908, 19.377], [3.778, 3.069, 22.005], [0.125, 8.116, 19.336], [9.027, 6.568, 21.982], [6.559, 10.21, 19.588], [2.662, 4.817, 21.71], [9.237, 2.983, 19.868], [7.907, 4.819, 21.697], [5.165, 3.692, 16.325], [5.149, 3.073, 23.479], [7.591, 10.063, 23.515], [6.443, 1.317, 23.101], [9.899, 7.639, 17.501], [3.779, 6.57, 22.002], [0.013, 1.416, 19.419], [9.025, 10.068, 21.981], [2.336, 3.066, 23.526], [6.639, 6.499, 19.591], [1.275, 3.16, 19.741], [9.573, 1.669, 17.621], [6.444, 4.818, 23.099], [10.394, 3.068, 23.457], [1.188, 4.816, 23.092], [7.016, 8.316, 17.882], [5.087, 10.298, 16.279], [4.051, 3.103, 19.944], [5.189, 1.325, 21.52], [5.189, 8.319, 21.518], [7.592, 6.568, 23.513], [2.334, 6.569, 23.519], [3.958, 10.206, 19.641], [7.908, 8.318, 21.694], [10.436, 1.322, 21.5], [9.88, 10.016, 19.73], [2.448, 0.432, 15.891], [10.436, 8.322, 21.502], [4.126, 6.588, 19.821], [2.165, 7.152, 15.923], [6.445, 8.316, 23.097], [6.505, 0.973, 15.37], [7.592, 3.07, 23.515], [1.188, 8.319, 23.09], [3.924, 4.68, 17.889], [3.777, 10.072, 22.002], [5.148, 10.072, 23.474], [6.61, 2.998, 19.235], [2.333, 10.069, 23.523], [6.147, 8.509, 16.104], [9.335, 6.558, 19.831], [5.478, 1.308, 19.505], [1.734, 8.821, 17.988], [10.395, 6.57, 23.456], [5.148, 6.57, 23.478], [9.092, 4.565, 17.89], [5.682, 8.353, 19.398], [3.001, 3.506, 15.814], [3.39, 10.238, 17.541], [6.938, 2.468, 16.614], [0.01, 4.786, 19.329], [9.025, 3.069, 21.982], [2.746, 3.028, 18.402], [2.66, 1.321, 21.707], [10.436, 4.817, 21.504], [7.424, 9.767, 15.354], [2.663, 8.322, 21.709], [5.186, 4.823, 21.519], [4.284, 1.739, 17.793], [10.392, 10.074, 23.456], [7.907, 1.318, 21.704], [1.649, 1.175, 18.14], [6.507, 6.2, 14.123], [0.447, 7.783, 14.292], [1.004, 5.132, 14.816], [0.581, 1.072, 16.469], [1.32, 6.398, 19.309], [0.03, 9.972, 15.714], [4.429, 8.32, 17.693], [8.007, 6.426, 17.779], [2.839, 1.783, 14.294], [0.222, 9.605, 13.875], [0.664, 8.355, 16.401], [5.426, 2.558, 12.492], [7.54, 6.824, 15.652], [4.936, 2.13, 14.776], [1.646, 0.053, 13.146], [2.946, 6.73, 18.007], [5.587, 4.6, 14.667], [3.381, 3.296, 12.341], [7.613, 0.051, 11.262], [8.143, 2.977, 18.057], [6.313, 4.956, 17.454]]}, "structure_after_r2SCAN": {"cell_angstrom": [10.5, 10.5, 29.0], "elements": "O O O O O Si Si O O O O O O O Si O O Si O O O Si Si Si Si O O Si O O O Si O Si O O O O O O O Si O O O Si O Si O O Si Si O O Si O Si O O Si Si O O O Si O Si O O Si O Si Hf Hf Hf Hf Hf O O O O Hf O O Hf O Hf Hf Hf O O O O Hf O Hf O O O O O O O O O O O O O O O Hf Hf O Hf O Hf O O O Hf O Hf O O O O Hf O Hf O Hf Hf Hf O O O O O O O O O Hf O O Ga O O O Yb Yb Ga Ga Yb O O O Yb O O O Ga O", "tags": "11101111001111100001111010001011000001101101100001000001001011000110000121212121212221212211122211122221221121121221221211112211111121221221221111111111111111111111", "positions_angstrom": [[3.691, 8.757, 12.554], [2.394, 7.572, 10.63], [2.32, 4.54, 10.179], [6.349, 4.383, 5.955], [6.85, 8.952, 9.46], [3.366, 7.315, 11.915], [1.718, 6.654, 14.382], [6.723, 5.16, 12.025], [3.03, 7.819, 6.308], [0.044, 4.913, 8.686], [1.315, 2.362, 11.144], [1.499, 4.394, 17.329], [10.425, 0.429, 9.98], [4.733, 6.624, 11.432], [3.136, 10.225, 12.153], [4.617, 9.996, 6.476], [5.6, 1.878, 5.962], [1.66, 4.864, 8.742], [2.139, 3.711, 7.71], [2.626, 6.453, 13.07], [7.224, 7.643, 11.685], [8.416, 0.591, 12.573], [2.474, 8.86, 9.62], [7.954, 4.515, 6.22], [6.287, 6.377, 11.056], [3.749, 8.804, 8.657], [10.024, 2.492, 7.641], [2.183, 3.877, 6.089], [6.016, 2.71, 10.501], [4.959, 3.397, 8.035], [5.308, 7.38, 14.487], [1.613, 4.032, 15.733], [3.728, 3.622, 5.659], [8.817, 10.15, 6.356], [9.662, 0.844, 5.624], [1.021, 2.878, 5.494], [1.15, 9.013, 8.654], [7.31, 1.48, 13.397], [6.497, 6.378, 9.468], [2.187, 6.271, 8.147], [0.934, 2.628, 15.25], [2.74, 3.11, 10.878], [5.723, 0.973, 8.434], [9.327, 8.616, 10.195], [2.655, 10.133, 10.606], [6.803, 7.678, 8.507], [1.872, 5.429, 5.68], [10.202, 9.527, 9.138], [5.679, 7.827, 7.338], [9.226, 9.828, 13.145], [5.149, 3.364, 6.407], [10.038, 2.383, 6.014], [9.385, 9.998, 7.857], [8.171, 4.303, 7.835], [5.798, 0.552, 6.852], [3.593, 2.195, 9.836], [9.48, 3.697, 8.583], [8.848, 3.365, 5.474], [9.535, 1.67, 12.147], [4.233, 8.568, 7.143], [7.812, 8.916, 10.766], [9.42, 2.98, 10.019], [7.244, 10.468, 6.473], [8.555, 5.945, 5.703], [9.135, 7.288, 6.422], [4.179, 0.845, 12.593], [5.125, 2.296, 9.239], [8.223, 7.359, 7.781], [0.26, 7.228, 6.6], [1.817, 6.752, 6.636], [8.934, 8.699, 5.621], [10.335, 1.84, 10.756], [1.427, 1.338, 22.932], [5.69, 4.923, 19.225], [4.021, 3.089, 21.847], [0.309, 8.143, 19.198], [9.27, 6.589, 21.824], [6.731, 10.212, 19.394], [2.905, 4.837, 21.551], [9.452, 3.018, 19.729], [8.15, 4.84, 21.539], [5.365, 3.721, 16.174], [5.392, 3.093, 23.32], [7.834, 10.083, 23.357], [6.686, 1.337, 22.943], [10.069, 7.654, 17.368], [4.022, 6.59, 21.844], [0.213, 1.45, 19.282], [9.268, 10.088, 21.823], [2.579, 3.086, 23.368], [6.848, 6.519, 19.405], [1.469, 3.203, 19.599], [9.783, 1.714, 17.492], [6.687, 4.838, 22.94], [10.637, 3.088, 23.299], [1.431, 4.836, 22.934], [7.146, 8.317, 17.662], [5.175, 10.277, 16.165], [4.269, 3.119, 19.803], [5.432, 1.345, 21.362], [5.432, 8.339, 21.36], [7.836, 6.589, 23.355], [2.577, 6.589, 23.36], [4.148, 10.263, 19.504], [8.151, 8.338, 21.536], [10.679, 1.342, 21.342], [10.068, 10.048, 19.602], [2.598, 0.502, 15.805], [10.68, 8.342, 21.344], [4.341, 6.594, 19.676], [2.333, 7.176, 15.818], [6.688, 8.336, 22.939], [6.568, 0.959, 15.246], [7.835, 3.09, 23.357], [1.431, 8.34, 22.931], [4.15, 4.69, 17.758], [4.02, 10.092, 21.843], [5.391, 10.092, 23.315], [6.814, 3.022, 19.113], [2.576, 10.089, 23.364], [6.187, 8.485, 15.944], [9.535, 6.58, 19.683], [5.682, 1.325, 19.344], [1.894, 8.861, 17.881], [10.638, 6.59, 23.298], [5.391, 6.59, 23.32], [9.305, 4.591, 17.742], [5.869, 8.352, 19.229], [3.215, 3.66, 15.594], [3.534, 10.266, 17.437], [7.09, 2.416, 16.508], [0.214, 4.825, 19.185], [9.268, 3.089, 21.824], [2.955, 3.054, 18.301], [2.904, 1.341, 21.549], [10.679, 4.837, 21.346], [7.371, 9.71, 15.038], [2.906, 8.342, 21.55], [5.43, 4.843, 21.361], [4.464, 1.774, 17.655], [10.635, 10.094, 23.297], [8.15, 1.338, 21.545], [1.86, 1.206, 18.065], [6.711, 6.249, 13.922], [0.593, 7.828, 14.202], [1.087, 5.191, 14.734], [0.776, 1.117, 16.352], [1.508, 6.442, 19.189], [0.164, 10.021, 15.626], [4.566, 8.314, 17.578], [8.2, 6.458, 17.579], [3.002, 1.837, 14.147], [0.362, 9.653, 13.786], [0.832, 8.402, 16.279], [5.685, 2.971, 12.509], [7.702, 6.834, 15.456], [5.071, 2.176, 14.69], [1.806, 0.069, 13.1], [3.119, 6.709, 17.881], [5.983, 4.54, 14.496], [3.519, 3.353, 12.292], [7.583, -0.122, 11.375], [8.331, 3.008, 17.897], [6.542, 4.939, 17.298]]}, "run_times": ["melt and quench of 2 cells with the learned potential PET-MAD, 64 runs (164 atoms): 2,583 to 5,877 s each on 4 vCPUs (AMD EPYC, Intel Xeon).", "r²SCAN relaxation in VASP, 128 runs (164 atoms): 961 to 6,635 s each on 16 vCPUs (AMD EPYC, Intel Xeon).", "HSE06 single point in VASP, 4 runs (164 atoms): 1,147 to 1,885 s each on 16 vCPUs (AMD EPYC, Intel Xeon)."]}